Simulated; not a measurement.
{"formula": "C2H12Cl4N6Zn", "space_group": "P-1", "property": "electric field gradients and quadrupole couplings", "method": {"name": "r²SCAN+rVV10", "program": "dft", "known_error": "In our tests on 74 crystals, 83 quadrupole couplings of various elements lay typically 10% from the measured ones, and within 25% four times in five, though small ones can be far off."}, "notes": ["The gradients are for atoms at rest. Vzz is the tensor's principal value of largest size. A coupling is the size of eQVzz/h, for the isotope's tabulated quadrupole moment Q (Stone, IAEA, INDC(NDS)-0833, 2021). A site's number counts its element's sites in the structure's order.", "Our tests had no ²H, and no ¹⁴N in a molecule. Where water or a CH₃, NH₃ or NH₄ group turns, a measured coupling is an average, and can be far smaller.", "The remaining notes are on the crystal's structure and ground state.", "In a crystal of molecules, the gap in r²SCAN+rVV10 was typically 35 to 45% narrower than by G₀W₀ in our tests."], "caution": "The crystal's structure or ground state is in some doubt; see the notes after the results.", "structure": {"cell": {"a": 6.917, "b": 7.046, "c": 12.306, "alpha": 84.43, "beta": 87.21, "gamma": 76.94}, "sites": [["Zn", "2i", 0.07, 0.3282, 0.2761], ["C", "2i", 0.2667, 0.8134, 0.0182], ["C", "2i", 0.4127, 0.7379, 0.3803], ["N", "2i", 0.2438, 0.7692, 0.4388], ["N", "2i", 0.227, 0.6637, 0.9725], ["N", "2i", 0.2404, 0.9887, 0.9632], ["N", "2i", 0.336, 0.7871, 0.1191], ["N", "2i", 0.4964, 0.5593, 0.3525], ["N", "2i", 0.4962, 0.8869, 0.346], ["H", "2i", 0.1655, 0.6641, 0.4535], ["H", "2i", 0.1762, 0.9071, 0.4539], ["H", "2i", 0.2015, 0.6777, 0.8916], ["H", "2i", 0.2509, 0.5298, 0.0142], ["H", "2i", 0.1901, 1.0086, 0.8862], ["H", "2i", 0.2598, 0.1045, 1.0004], ["H", "2i", 0.337, 0.6593, 0.1641], ["H", "2i", 0.3464, 0.9047, 0.1577], ["H", "2i", 0.3608, 0.1417, 0.6817], ["H", "2i", 0.3691, 0.4643, 0.6867], ["H", "2i", 0.4375, 0.4444, 0.3813], ["H", "2i", 0.4395, 1.0197, 0.3732], ["Cl", "2i", 0.0991, 0.3671, 0.7765], ["Cl", "2i", 0.1441, 0.8701, 0.7177], ["Cl", "2i", 0.1973, 0.2819, 0.4467], ["Cl", "2i", 0.3254, 0.2682, 0.1524]], "relaxed_in": "r²SCAN+rVV10", "starting_structure": "a measured one from the Crystallography Open Database"}, "values": {"sites": {"Zn": {"Vzz_1e21_V_per_m2": 1.81, "asymmetry": 0.57, "isotope": "67Zn", "quadrupole_coupling_size_MHz": 5.35, "highest_NQR_line_MHz": 1.52}, "C1": {"Vzz_1e21_V_per_m2": 2.77, "asymmetry": 0.05}, "C2": {"Vzz_1e21_V_per_m2": 2.79, "asymmetry": 0.01}, "N1": {"Vzz_1e21_V_per_m2": -8.63, "asymmetry": 0.28, "isotope": "14N", "quadrupole_coupling_size_MHz": 4.26, "highest_NQR_line_MHz": 3.49}, "N2": {"Vzz_1e21_V_per_m2": -8.42, "asymmetry": 0.32, "isotope": "14N", "quadrupole_coupling_size_MHz": 4.16, "highest_NQR_line_MHz": 3.45}, "N3": {"Vzz_1e21_V_per_m2": -8.5, "asymmetry": 0.31, "isotope": "14N", "quadrupole_coupling_size_MHz": 4.2, "highest_NQR_line_MHz": 3.48}, "N4": {"Vzz_1e21_V_per_m2": -8.76, "asymmetry": 0.28, "isotope": "14N", "quadrupole_coupling_size_MHz": 4.33, "highest_NQR_line_MHz": 3.55}, "N5": {"Vzz_1e21_V_per_m2": -8.02, "asymmetry": 0.37, "isotope": "14N", "quadrupole_coupling_size_MHz": 3.96, "highest_NQR_line_MHz": 3.34}, "N6": {"Vzz_1e21_V_per_m2": -8.29, "asymmetry": 0.33, "isotope": "14N", "quadrupole_coupling_size_MHz": 4.1, "highest_NQR_line_MHz": 3.42}, "H1": {"Vzz_1e21_V_per_m2": 3.55, "asymmetry": 0.18, "isotope": "2H", "quadrupole_coupling_size_MHz": 0.245, "highest_NQR_line_MHz": 0.195}, "H2": {"Vzz_1e21_V_per_m2": 3.63, "asymmetry": 0.19, "isotope": "2H", "quadrupole_coupling_size_MHz": 0.251, "highest_NQR_line_MHz": 0.2}, "H3": {"Vzz_1e21_V_per_m2": 3.51, "asymmetry": 0.18, "isotope": "2H", "quadrupole_coupling_size_MHz": 0.243, "highest_NQR_line_MHz": 0.193}, "H4": {"Vzz_1e21_V_per_m2": 3.44, "asymmetry": 0.2, "isotope": "2H", "quadrupole_coupling_size_MHz": 0.238, "highest_NQR_line_MHz": 0.19}, "H5": {"Vzz_1e21_V_per_m2": 3.48, "asymmetry": 0.18, "isotope": "2H", "quadrupole_coupling_size_MHz": 0.24, "highest_NQR_line_MHz": 0.191}, "H6": {"Vzz_1e21_V_per_m2": 3.51, "asymmetry": 0.19, "isotope": "2H", "quadrupole_coupling_size_MHz": 0.243, "highest_NQR_line_MHz": 0.193}, "H7": {"Vzz_1e21_V_per_m2": 3.62, "asymmetry": 0.19, "isotope": "2H", "quadrupole_coupling_size_MHz": 0.25, "highest_NQR_line_MHz": 0.2}, "H8": {"Vzz_1e21_V_per_m2": 3.5, "asymmetry": 0.19, "isotope": "2H", "quadrupole_coupling_size_MHz": 0.242, "highest_NQR_line_MHz": 0.193}, "H9": {"Vzz_1e21_V_per_m2": 3.45, "asymmetry": 0.18, "isotope": "2H", "quadrupole_coupling_size_MHz": 0.239, "highest_NQR_line_MHz": 0.189}, "H10": {"Vzz_1e21_V_per_m2": 3.38, "asymmetry": 0.18, "isotope": "2H", "quadrupole_coupling_size_MHz": 0.233, "highest_NQR_line_MHz": 0.185}, "H11": {"Vzz_1e21_V_per_m2": 3.41, "asymmetry": 0.18, "isotope": "2H", "quadrupole_coupling_size_MHz": 0.236, "highest_NQR_line_MHz": 0.188}, "H12": {"Vzz_1e21_V_per_m2": 3.47, "asymmetry": 0.18, "isotope": "2H", "quadrupole_coupling_size_MHz": 0.24, "highest_NQR_line_MHz": 0.191}, "Cl1": {"Vzz_1e21_V_per_m2": 10.2, "asymmetry": 0.13, "Vzz_axis": "towards a neighbouring Zn", "isotope": "35Cl", "quadrupole_coupling_size_MHz": 20.2, "highest_NQR_line_MHz": 10.1}, "Cl2": {"Vzz_1e21_V_per_m2": 10.3, "asymmetry": 0.17, "Vzz_axis": "towards a neighbouring Zn", "isotope": "35Cl", "quadrupole_coupling_size_MHz": 20.4, "highest_NQR_line_MHz": 10.3}, "Cl3": {"Vzz_1e21_V_per_m2": 7.96, "asymmetry": 0.06, "Vzz_axis": "towards a neighbouring Zn", "isotope": "35Cl", "quadrupole_coupling_size_MHz": 15.7, "highest_NQR_line_MHz": 7.87}, "Cl4": {"Vzz_1e21_V_per_m2": 9.14, "asymmetry": 0.2, "Vzz_axis": "towards a neighbouring Zn", "isotope": "35Cl", "quadrupole_coupling_size_MHz": 18.1, "highest_NQR_line_MHz": 9.09}}}, "ground_state": {"method": "r²SCAN+rVV10", "program": "dft", "energy_above_hull_meV_per_atom": 23, "magnetic_order": "none"}, "notes_on_the_results": {"notes": ["By Löwdin's projections, Cl1's p orbital along the axis of Vzz holds 1.81 electrons, and the two across it 1.95 each on average; Cl2's p orbital along the axis of Vzz holds 1.81 electrons, and the two across it 1.95 each on average; Cl4's p orbital along the axis of Vzz holds 1.82 electrons, and the two across it 1.93 each on average. These counts move charge from anions to cations, so they compare only between sites with like neighbours, and to about 0.03 electron. In our tests an imbalance of under 0.2 electron followed the gradient poorly.", "The remaining notes are on the crystal's structure and ground state.", "The crystal's relaxation moved far from the starting structure.", "Its volume ends 8% smaller than in the measured structure from which it began. The calculation leaves out thermal and zero-point expansion."]}, "run_times": {"this_property": ["r²SCAN+rVV10 single point with electric field gradients (50 atoms, 80 k-points): 29 s on 16 vCPUs (AMD EPYC).", "r²SCAN+rVV10 single point (50 atoms, 80 k-points): 41 s on 16 vCPUs (AMD EPYC).", "Together these used 19 vCPU-minutes."]}}